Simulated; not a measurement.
{"formula": "BaSrNi2O6", "space_group": "P-6m2", "property": "Bader charges", "method": {"name": "r²SCAN+U (U = 2.4 eV on Ni), with Bader's analysis of the density", "program": "our DFT code", "known_error": "In our tests on over 100 crystals, our DFT code's and VASP's mean charges of an element differed by 0.01 e in the median, and by about 0.3 e at most, in perchlorates, where our DFT code's match a calculation with all the electrons."}, "notes": ["A Bader charge is not an oxidation state: in a salt it's usually smaller, and in an alloy it also counts how the atoms share the space.", "Our own script averages the atoms' charges, and gives any maximum of the density on a bond between two like atoms of a non-metal or metalloid to those atoms.", "The remaining notes are on the crystal's structure and ground state.", "In a compound of low-spin Fe, Co or Ni without moments, the gap in r²SCAN+U can be too wide as well as too narrow."], "structure": {"cell": {"a": 5.527, "c": 4.759}, "sites": [["Ba", "1a", 0, 0, 0], ["Sr", "1d", "1/3", "2/3", 0.5], ["Ni", "2i", "2/3", "1/3", 0.2498], ["O", "3j", 0.5162, 0.4838, 0], ["O", "3k", 0.8164, 0.1836, 0.5]], "relaxed_in": "r²SCAN+U (U = 2.4 eV on Ni)", "starting_structure": "a calculated one, made by putting other elements into a structure from the Materials Project or the Crystallography Open Database and relaxing it with the learned potential PET-OMat"}, "values": {"mean_charges_e": {"Ba": 1.63, "Sr": 1.69, "Ni": 1.48, "O": -1.05}, "mean_basin_volumes_Å3": {"Ba": 21.6, "Sr": 17.3, "Ni": 6.5, "O": 12.4}}, "ground_state": {"method": "r²SCAN+U", "program": "our DFT code", "energy_above_hull_meV_per_atom": 21, "magnetic_order": "none"}, "run_times": {"this_property": ["Our DFT code, r²SCAN+U single point with Bader charges (10 atoms, 392 k-points): 24 s on 4 vCPUs (AMD EPYC)."]}}